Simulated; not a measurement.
{"formula": "Ca2Nb3O8", "space_group": "C2/m", "property": "band gap and magnetic moments under pressure", "method": {"name": "r²SCAN, from cells of slightly less and more volume with the shape and atoms relaxed, at 0 K", "program": "dft", "known_error": "In our tests of r²SCAN on nine mostly stiff crystals without moments, the gap's dE/d ln V was on average 1.0 eV from the measured one and its dE/dP 7 meV per GPa, though a soft crystal's error per GPa can be many times that, and those tests say nothing of a magnet's slopes."}, "notes": ["The remaining notes are on the crystal's structure and ground state.", "r²SCAN can choose the wrong magnetic order, or give one to a crystal that really has none."], "caution": "The crystal's structure or ground state is in some doubt; see the notes after the results.", "structure": {"cell": {"a": 11.697, "b": 6.112, "c": 5.213, "beta": 111.8}, "sites": [["Ca", "4i", 0.268, 0, 0.8267], ["Nb", "2a", 0, 0, 0], ["Nb", "4h", 0, 0.2837, 0.5], ["O", "4i", 0.0976, 0, 0.4156], ["O", "4i", 0.3826, 0, 0.5625], ["O", "8j", 0.1077, 0.2241, 0.8982]], "relaxed_in": "r²SCAN", "starting_structure": "a calculated one from the Open Quantum Materials Database"}, "values": {"gap_slope_with_pressure_meV_per_GPa": null, "gap_slope_with_log_volume_eV": null, "least_direct_gap_slope_with_log_volume_eV": null, "log_moment_slope_with_log_volume": null, "hydrostatic_bulk_modulus_GPa": null}, "ground_state": {"method": "r²SCAN", "program": "dft", "energy_above_hull_meV_per_atom": 103, "band_gap_eV": 0.08, "magnetic_order": "antiferromagnetic"}, "notes_on_the_results": {"notes": ["Under pressure the cell's shape doesn't follow smoothly, so the numbers that follow may be far off, and don't count as results. With 1% less and more volume (steps of 0.01 in ln V), and the shape and atoms relaxed, in the same magnetic order, the pressure changes by +1.36 and −1.31 GPa, which is a bulk modulus of 133 GPa. Each 1% of volume changes a by 0.42%, b by 0.29% and c by 0.28%, and the angles too. The r²SCAN gap changes by −10 meV when squeezed and by +21 meV when stretched. Those make no single slope. The squeezed side alone gives a dE/d ln V of 1.02 eV and the stretched side 2.09, and neither counts as a result. The least direct gap changes by −2 meV when squeezed and by +7 meV when stretched. Those make no single slope. The squeezed side alone gives a dE/d ln V of 0.20 eV and the stretched side 0.68, and neither counts as a result. The integral of the spin density's size, which is 0.06 μB per atom, changes by −1.36% when squeezed and by +1.60% when stretched, so d ln m/d ln V is 1.48.", "The remaining notes are on the crystal's structure and ground state.", "Without a U, the gap in r²SCAN of a compound with moments on an open d shell can be several times too narrow."]}, "run_times": {"this_property": ["r²SCAN relaxation in a fixed cell, 11 runs (26 atoms, 120 k-points, spin-polarised): from 80 s (4 steps) to 3.6 min (5 steps) on 16 vCPUs, summing to 27 min.", "r²SCAN single point with band energies, 3 runs (26 atoms, 120 k-points, spin-polarised): from 51 s (bands at 232 k-points) to 78 s (bands at 231 k-points) on 16 vCPUs (AMD EPYC), summing to 3.0 min.", "Together these used 8.0 vCPU-hours."]}}